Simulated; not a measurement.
{"material": "amorphous Zr₅₉Hf₄₁ oxynitride with 5% N", "family": "amorphous high-κ oxides", "design": {"base": "Zr", "second": "Hf", "second_percent": 41, "third": null, "third_percent": 0, "fourth": null, "fourth_percent": 0, "nitrogen": 5}, "nominal_atomic_percent": {"Hf": 13.89, "N": 3.31, "O": 62.81, "Zr": 19.99}, "method": "One cell of this glass, which learned potentials quenched from the melt and DFT then relaxed. One cell's values scatter about the glass's. Springs kept the hot anions from pairing. So fast a quench leaves more disorder than a real glass has, and the composition may really crystallise or unmix. VASP then calculated the cells in r²SCAN+rVV10 at one k-point, without spin. A cell counts as relaxed if no force is over 0.15 eV/Å. A learned potential proposes how the ions follow a strain or a field, and directions in which it slides are pinned. That can leave one cell's modulus a fifth too high. The moduli are Voigt's averages, an upper bound. Neighbours are counted within 1.32 times the cation's usual distance to its three nearest anions, and their means are over the cations. The mean bond length averages each kind of bond's median. The formation energy is from the elements' crystals and molecules, whose runs had their own cutoff and k-meshes, with no correction. The electrons' responses are plain r²SCAN's. The spectrum is of independent electrons on a finer mesh, with the empty bands raised by HSE06's shift. Tauc's line is fitted where α is 30,000 to 200,000 per cm, and no gap is given where it ends well below the cells' lowest transitions. The index is at 633 nm, from ε∞ in a finite field, with that spectrum's dispersion.", "check_against_measurements": {"summary": "Against measurements on dense films and bulk glasses of oxides and oxynitrides, this method's mean error, and its root-mean-square error in a change, were: density 1% low and 5% (45 cases); Young's modulus 18% low and 21% (29 cases); index 1% high and 3% (34 cases); dielectric constant κ 3% low and 37% (76 cases); Tauc gap 13% low and 23% (31 cases, and 1 with no value). Over amorphous materials of all sorts, they were 1% high and 2% for 50 bond lengths, and 1% high and 13% for 53 coordination numbers. No formation energy or thermal conductivity was compared.", "properties": {"density": {"bar": "met", "least_change_taken_as_resolved": "12%"}, "Young's modulus": {"bar": "missed, with an error in a change of 21% (23% among films), against a bar of 11% and 64% for predicting no change", "least_change_taken_as_resolved": "26%"}, "refractive index": {"bar": "missed, with an error in a change of 4.1% among films, against a bar of 3.5% and 19% for predicting no change", "least_change_taken_as_resolved": "7%"}, "dielectric constant κ": {"bar": "missed, with an error in a change of 37% (45% among films), against a bar of 15% and 90% for predicting no change", "least_change_taken_as_resolved": "57%"}, "Tauc gap": {"bar": "missed, with an error in a change of 23%, against a bar of 9% and 39% for predicting no change", "least_change_taken_as_resolved": "26%"}, "mean bond length": {"bar": "missed, with an error in a change of 2.7% among films, against a bar of 2% and 22% for predicting no change", "least_change_taken_as_resolved": "4%"}, "mean coordination number": {"bar": "missed, with an error in a change of 13% (15% among films), against a bar of 10% and 69% for predicting no change", "least_change_taken_as_resolved": "17%"}}}, "known_limit": "In the comparison with measurements, five of nine films with much La or Zr had a calculated κ of 1.6 to 1.8 times the measured one, though two of LaLuO₃ had a third too little. So a rise in κ that comes from adding either may not be real.", "atoms_in_the_cell": {"Hf": 14, "N": 2, "O": 65, "Zr": 20}, "density_g_per_cm3": 7.107, "youngs_modulus_gpa": 144.069, "mean_coordination": 6.294, "mean_bond_length_angstrom": 2.117, "formation_energy_ev_per_atom": -3.625, "bulk_modulus_gpa": 132.231, "shear_modulus_gpa": 54.637, "failures": [], "structure_from_the_learned_potential": {"cubic_cell_side_angstrom": 10.813, "positions_angstrom": {"Hf": [[5.278, 7.717, 4.042], [10.229, 4.484, 8.834], [4.996, 7.436, 0.51], [0.927, 0.097, 1.002], [6.265, 8.294, 7.887], [3.232, 2.855, 7.827], [6.716, 2.142, 7.893], [8.718, 7.522, 10.584], [1.246, 7.408, 0.053], [5.838, 5.565, 6.448], [8.386, 7.162, 4.674], [4.634, 2.79, 0.199], [10.657, 5.901, 2.714], [10.517, 2.301, 3.225]], "N": [[5.468, 8.889, 9.766], [3.122, 8.259, 0.458]], "O": [[4.141, 4.585, 7.376], [9.963, 10.756, 8.242], [10.51, 0.168, 2.873], [7.34, 10.396, 3.895], [6.495, 10.166, 7.01], [10.522, 8.161, 9.699], [6.331, 3.97, 0.812], [10.597, 2.568, 8.0], [1.322, 1.936, 4.317], [2.886, 3.098, 9.809], [1.244, 2.041, 1.664], [6.563, 3.704, 6.678], [5.67, 3.283, 9.29], [7.501, 0.815, 9.35], [4.86, 1.935, 2.003], [8.911, 5.603, 9.834], [1.403, 5.13, 3.895], [7.935, 9.18, 0.669], [10.199, 3.439, 5.099], [2.281, 7.879, 8.937], [4.79, 1.563, 7.64], [4.709, 0.77, 10.425], [1.774, 10.726, 10.04], [6.385, 1.369, 5.495], [4.981, 8.764, 2.248], [9.284, 8.68, 3.317], [10.632, 3.993, 2.078], [4.416, 5.948, 10.024], [8.725, 5.473, 3.105], [8.156, 8.317, 8.675], [0.771, 8.848, 6.548], [10.187, 0.308, 5.477], [10.496, 6.878, 4.616], [1.894, 9.378, 4.361], [3.541, 9.752, 7.467], [2.731, 0.077, 2.07], [10.152, 6.938, 1.061], [4.472, 7.228, 7.278], [0.958, 8.924, 1.566], [8.431, 1.842, 6.712], [9.786, 0.492, 0.405], [3.214, 7.323, 3.846], [8.97, 8.85, 5.97], [1.642, 3.747, 6.842], [2.15, 6.449, 6.515], [5.03, 5.744, 4.61], [7.056, 0.665, 1.566], [6.998, 6.481, 0.436], [2.447, 1.271, 6.728], [1.652, 5.877, 1.443], [6.644, 3.545, 3.635], [4.896, 6.044, 2.081], [3.211, 3.722, 1.566], [6.61, 6.176, 8.265], [6.588, 7.57, 5.809], [4.475, 9.185, 5.18], [4.328, 0.845, 4.185], [8.27, 3.316, 9.012], [3.611, 3.528, 4.186], [10.189, 5.646, 7.246], [7.853, 5.399, 5.536], [8.55, 1.9, 3.699], [1.199, 5.407, 9.671], [7.02, 7.215, 3.205], [10.643, 3.089, 10.378]], "Zr": [[4.587, 0.238, 6.079], [1.386, 3.933, 0.55], [6.256, 1.465, 3.359], [10.751, 9.362, 4.598], [3.352, 5.219, 3.266], [6.947, 4.865, 9.798], [10.048, 8.881, 7.871], [3.341, 9.621, 9.527], [2.912, 8.976, 2.478], [0.707, 5.256, 5.817], [3.162, 6.082, 8.465], [9.508, 1.513, 9.46], [8.65, 10.301, 2.221], [8.066, 3.387, 5.221], [2.741, 8.353, 6.095], [0.576, 1.836, 6.295], [3.023, 2.0, 3.05], [6.792, 5.206, 2.419], [8.043, 0.034, 5.751], [6.434, 10.571, 10.65]]}}, "structure_relaxed_by_dft": {"cubic_cell_side_angstrom": 10.8, "positions_angstrom": {"Hf": [[5.277, 7.713, 4.034], [10.204, 4.478, 8.831], [4.988, 7.413, 0.496], [0.927, 0.093, 1.011], [6.258, 8.281, 7.866], [3.224, 2.847, 7.817], [6.706, 2.121, 7.883], [8.71, 7.514, 10.564], [1.249, 7.396, 0.04], [5.824, 5.546, 6.438], [8.378, 7.16, 4.678], [4.619, 2.79, 0.198], [10.652, 5.917, 2.707], [10.501, 2.304, 3.221]], "N": [[5.467, 8.872, 9.75], [3.124, 8.283, 0.437]], "O": [[4.144, 4.571, 7.368], [9.951, 10.742, 8.204], [10.509, 0.163, 2.874], [7.337, 10.375, 3.899], [6.486, 10.171, 7.015], [10.513, 8.171, 9.692], [6.299, 3.975, 0.808], [10.585, 2.575, 7.996], [1.32, 1.941, 4.319], [2.878, 3.106, 9.798], [1.232, 2.037, 1.666], [6.564, 3.696, 6.684], [5.662, 3.258, 9.284], [7.496, 0.815, 9.349], [4.851, 1.924, 1.987], [8.885, 5.601, 9.826], [1.397, 5.126, 3.897], [7.915, 9.16, 0.676], [10.178, 3.431, 5.099], [2.282, 7.861, 8.922], [4.781, 1.566, 7.626], [4.685, 0.751, 10.398], [1.76, 10.74, 10.025], [6.391, 1.389, 5.487], [4.977, 8.745, 2.234], [9.279, 8.651, 3.299], [10.632, 4.003, 2.082], [4.416, 5.915, 10.013], [8.726, 5.475, 3.087], [8.147, 8.299, 8.659], [0.774, 8.827, 6.53], [10.176, 0.307, 5.454], [10.487, 6.87, 4.619], [1.902, 9.382, 4.362], [3.545, 9.731, 7.459], [2.723, 0.085, 2.081], [10.148, 6.931, 1.041], [4.467, 7.209, 7.265], [0.965, 8.907, 1.576], [8.429, 1.835, 6.716], [9.776, 0.476, 0.41], [3.21, 7.324, 3.86], [8.962, 8.837, 5.949], [1.641, 3.74, 6.841], [2.145, 6.424, 6.509], [5.029, 5.735, 4.599], [7.047, 0.66, 1.569], [6.986, 6.479, 0.438], [2.443, 1.262, 6.718], [1.663, 5.885, 1.448], [6.636, 3.54, 3.617], [4.891, 6.049, 2.089], [3.205, 3.719, 1.575], [6.604, 6.173, 8.248], [6.581, 7.569, 5.802], [4.48, 9.181, 5.165], [4.324, 0.849, 4.177], [8.26, 3.312, 9.0], [3.606, 3.527, 4.192], [10.171, 5.665, 7.252], [7.831, 5.388, 5.513], [8.541, 1.893, 3.682], [1.184, 5.404, 9.668], [7.016, 7.205, 3.203], [10.616, 3.089, 10.376]], "Zr": [[4.574, 0.237, 6.074], [1.379, 3.931, 0.551], [6.25, 1.465, 3.35], [10.745, 9.347, 4.578], [3.345, 5.218, 3.272], [6.925, 4.856, 9.776], [10.046, 8.855, 7.859], [3.354, 9.643, 9.534], [2.914, 8.974, 2.48], [0.694, 5.239, 5.814], [3.145, 6.071, 8.449], [9.498, 1.507, 9.443], [8.644, 10.286, 2.219], [8.042, 3.372, 5.216], [2.737, 8.332, 6.088], [0.563, 1.815, 6.295], [3.014, 1.997, 3.05], [6.792, 5.207, 2.411], [8.039, 0.03, 5.752], [6.427, 10.55, 10.643]]}}, "run_times": ["melt and quench on the learned potential PET-MAD-S 1.6 (with VASP's single points, to correct its pressure), 6 runs (95 to 101 atoms): 6,926 to 11,634 s each on 4 vCPUs (AMD EPYC).", "r²SCAN+rVV10 relaxation in VASP, 6 runs (95 to 101 atoms): 214 to 540 s each on 16 vCPUs (AMD EPYC, Intel Xeon).", "r²SCAN response to a field in VASP, 4 runs (95 to 100 atoms): 1,597 to 1,911 s each on 16 vCPUs (AMD EPYC, Intel Xeon).", "r²SCAN+rVV10 force constants in VASP, 4 runs (95 to 100 atoms): 559 to 881 s each on 16 vCPUs (Intel Xeon).", "r²SCAN+rVV10 elastic constants in VASP, 6 runs (95 to 101 atoms): 802 to 1,366 s each on 16 vCPUs (AMD EPYC, Intel Xeon).", "HSE06 levels in VASP, 4 runs (95 to 100 atoms): 126 to 337 s each on 16 vCPUs (AMD EPYC, Intel Xeon).", "r²SCAN optical spectrum in VASP, 4 runs (95 to 100 atoms): 350 to 1,339 s each on 16 vCPUs (AMD EPYC)."]}